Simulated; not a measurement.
{"formula": "BaNiPuO6", "space_group": "C2/c", "property": "magnetic ground state among collinear orders", "method": {"name": "r²SCAN+U (U = 2.4 eV on Ni and 1 eV on Pu)", "program": "dft", "known_error": "On oxides and halides with a U in our tests, it told rightly whether a magnet has a net moment or is an antiferromagnet in 158 of 184, missed measured ordered moments by 0.3 μB on average, and gave an order to 10 of 11 that really have none."}, "notes": ["The moments are spins alone, and a site's is that within a sphere whose radius is about 0.4 of its atom's shortest bond.", "A label such as O2 counts that element's sites, in the structure's order.", "The values with spin–orbit coupling rest on a further run, with no atom moved and the spins started along c. All the others leave it out. A small change in an actinide's spin doesn't show that the coupling matters little.", "The moments on plutonium are the spins alone, without the orbital moment, which opposes the spin and is usually as large or larger. The real moments on plutonium, and their order, may be quite different, or they may vanish.", "In our tests on oxides, the gap in r²SCAN with a U missed measured ones by 0.5 eV on average, and was about as often too wide as too narrow."], "caution": "Some of these results are doubtful; see the notes after them.", "structure": {"cell": {"a": 5.34, "b": 8.838, "c": 11.793, "beta": 91.97}, "sites": [["Ba", "4a", 0, 0, 0], ["Ni", "4e", 0, 0.3204, 0.25], ["Pu", "4e", 0, 0.6556, 0.25], ["O", "8f", 0.1232, 0.4805, 0.3445], ["O", "8f", 0.1704, 0.1997, 0.8495], ["O", "8f", 0.1747, 0.1753, 0.339]], "relaxed_in": "r²SCAN+U (U = 2.4 eV on Ni and 1 eV on Pu)", "starting_structure": "a calculated one from the Alexandria database"}, "values": {"magnetic_order": "antiferromagnetic", "kind_of_order_is_decided_in_this_method": true, "net_moment_μB_per_formula_unit": 0.0, "site_moments_μB": {"Ni": [0.97, -0.97], "Pu": [1.26, -1.26], "O2": [0.16, -0.16], "O3": [0.06, -0.06], "O1": [0.13, -0.13]}, "with_spin_orbit": {"sizes_of_spin_moments_μB": {"Ni": 0.98, "Pu": 1.14, "O": 0.1}}, "without_it_on_the_same_k_points": {"sizes_of_spin_moments_μB": {"Ni": 0.97, "Pu": 1.26, "O": 0.12}}, "list_of_orders": [{"order": "parallel spins (1.2 μB on Ni)", "energy_meV_per_magnetic_atom": 0}, {"order": "spins opposed in none of the Ni–Pu pairs at 3.01 Å and half at 5.90 Å (1.2 μB on Ni)", "energy_meV_per_magnetic_atom": 1.8}, {"order": "spins opposed in none of the Ni–Pu pairs at 3.01 Å and all at 5.90 Å (1.2 μB on Ni)", "energy_meV_per_magnetic_atom": 4.1}, {"order": "spins opposed in half of the Ni–Pu pairs at 3.01 Å and half at 5.90 Å (1.2 μB on Ni)", "energy_meV_per_magnetic_atom": 7.9}, {"order": "Ni opposed to Pu (spins opposed in all of the Ni–Pu pairs at 3.01 Å and all at 5.90 Å) (1.2 μB on Ni)", "energy_meV_per_magnetic_atom": 16.0}, {"order": "the ground state's order (spins opposed in 2/3 of the Ni–Pu pairs at 3.01 Å and all at 5.90 Å)", "energy_meV_per_magnetic_atom": 18.7}]}, "ground_state": {"method": "r²SCAN+U", "program": "dft", "energy_above_hull_meV_per_atom": 136}, "notes_on_the_results": {"notes": ["By their coarse meshes of k-points, the list's energies can be several meV off.", "The crystal's relaxation began in space group P-31c with 18 atoms in the primitive cell, and didn't keep that symmetry.", "Spins are parallel out to 2.96 Å, and opposed in all of the Ni–Pu pairs at 3.04 Å. The spins form alternating (1 0 −1) layers, 2.5 Å apart.", "No state is clearly lower than this one, of those found from 20 collinear starts. The list's distances and energies, per Ni or Pu atom, are from rougher runs with fewer k-points, on the structure to which parallel spins first relaxed. With the two compared states relaxed and with the full k-points, this state lies 5.1 meV per Ni or Pu atom below parallel spins. The list leaves out further states, from +10.1 up. In the list, the states at 0, +1.8, +4.1, +7.9 and +16.0 are metals.", "This order ends lower than in the list, after a relaxation that strains the crystal by up to 3.3% and shifts atoms by up to 0.17 Å.", "The starting structure's symmetry leaves electrons in a partly filled degenerate level, which this order's lower symmetry splits. Parallel spins weren't found with the same distortion, so the small difference between the two may hold more than a coupling of the spins.", "The electrons with a U may settle in several states, and this is the lowest that a search found in this cell."]}}